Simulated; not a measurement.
{"formula": "BaSe", "space_group": "Fm-3m", "property": "relaxed structure and ground state", "method": {"name": "BEEF-vdW", "program": "VASP 6.6.1", "in_general": "The crystal is relaxed with density functional theory in VASP, a plane-wave PAW code, using BEEF-vdW, a nonlocal van der Waals functional that was trained on molecules, solids and surfaces, with spin. DFT starts from a learned potential's guess (PET-MAD or PET-OMat) where that lies near the starting structure, and from the starting structure too where the guess goes far. A few collinear magnetic orders are tried wherever a moment survives, and the relaxation keeps the starting symmetry unless such an order lowers it. All this is at 0 K, for perfectly ordered crystals, without zero-point energy, spin–orbit coupling or a Hubbard U. VASP gives the energies, forces and stresses, and our own optimiser moves the atoms and the cell, with the stress corrected for the finite cutoff."}, "values": {"volume_Å3_per_atom": 37.63, "density_g_per_cm3": 4.77, "formation_energy_eV_per_atom": -2.15, "band_gap_eV": 2.17, "least_direct_gap_eV": 2.38, "magnetic_order": "none"}, "structure": {"cell": {"a": 6.702}, "sites": [["Ba", "4a", 0, 0, 0], ["Se", "4b", 0.5, 0.5, 0.5]], "relaxed_in": "BEEF-vdW", "starting_structure": "a measured one from the Crystallography Open Database", "before_relaxation": {"space_group": "Fm-3m", "cell": {"a": 6.6}, "sites": [["Ba", "4a", 0, 0, 0], ["Se", "4b", 0.5, 0.5, 0.5]]}}, "measured": ["Measured at an unlisted temperature: a = 6.600 Å (Wyckoff, Crystal Structures, volume 1, 1963; COD 9008601). The relaxed volume is 4.7% larger."], "notes_on_the_results": {"notes": ["Relaxed BaSe: space group Fm-3m, 2 atoms in the primitive cell, 37.63 Å³ per atom, 4.77 g/cm³", "Neighbours: Ba has 6 Se at 3.35 Å [BaSe₆ octahedron]. Se has 6 Ba at 3.35 Å.", "Formation energy: −2.150 eV per atom, from bcc Ba (space group Im-3m) and trigonal Se (space group P3_121).", "Magnetism: no moments survive from a start with parallel spins.", "Band gap (BEEF-vdW): 2.17 eV, indirect, from Γ to X. The least direct gap is 2.38 eV, at X."]}, "run_times": {"this_calculation": ["VASP, BEEF-vdW single point (2 atoms, 4×4×4 k-mesh, spin-polarised, light settings): 15 s on 16 vCPUs (AMD EPYC).", "The learned potential PET-OMat, finite-difference Hessian to precondition DFT's relaxation, 2 runs (2 atoms): 8 to 10 s each on 4 vCPUs (AMD EPYC).", "VASP, BEEF-vdW relaxation, 2 runs (2 atoms, 3 steps): 37 s (4×4×4 k-mesh) and 41 s (7×7×7 k-mesh) on 16 vCPUs (AMD EPYC).", "VASP, BEEF-vdW single point with band energies (2 atoms, 5×5×5 k-mesh, bands at 71 k-points): 28 s on 16 vCPUs (AMD EPYC).", "Together these used 33 vCPU-minutes."]}}